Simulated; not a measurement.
{"formula": "MnZrI6", "space_group": "P-31c", "property": "orbital make-up of the electronic states", "method": {"name": "r²SCAN+U+rVV10 (U = 1.7 eV on Mn), with Löwdin's projections of the states", "program": "our DFT code", "known_error": "In our tests on eleven compounds of Cr to Ni, VASP's U, which acts on other orbitals than our DFT code's, gave the d states 1 to 9 points more of the valence edge, in one made the lowest empty state another band's, and moved the d states' centre up by up to 0.4 eV and the anion's p down by up to 0.6 in the five where those were compared, while another choice of orbitals often changes a share by 10 to 60% of itself."}, "notes": ["Our DFT code projects the states on free atoms' orbitals, made orthogonal by Löwdin's method, and our own script averages over energy, so counts and shares are approximate.", "A shell's centre is the mean energy of the middle 80% of its filled states, over all its element's atoms, and its marks are the means around their 10% and 90% points. Its count includes its share of the bonds, so a formally empty shell has one too.", "Energies are from the valence-band top, and states are counted down to −12 eV, or −17 for Zr 4d and I 5p. A shell may have gaps between its marks, so its centre is a mean and needn't be a level. Weight in a distant band can pull a mark far out, and the centre too.", "The U lowers the filled states of the shell that it acts on and raises the empty ones, so these figures depend on its size.", "The shares of the highest filled and the lowest empty state are means over any states that are degenerate with them. Those within 0.3 eV can differ, since a flatter band nearby can outweigh that state.", "The rest of the states lies in shells that aren't named, such as most elements' outer s, or in no orbital, as between the atoms. Most metals' empty p shells aren't projected on, so their neighbours' counts and shares take in part of that weight.", "These states are calculated without spin–orbit coupling, which would split I 5p.", "The remaining notes are on the crystal's structure and ground state.", "In our tests on five chlorides and bromides, the gap in r²SCAN with a U was up to 1.5 eV too narrow.", "With spin–orbit coupling a gap in r²SCAN+U+rVV10 is usually too narrow, so it needn't be nearer the real one than the gap without.", "r²SCAN+U+rVV10 can choose the wrong magnetic order, or give one to a crystal that really has none."], "values": {"filled_shells": {"Mn 3d": {"electrons_per_atom": 5.3, "centre_eV": -3.72, "lower_mark_eV": -4.1, "upper_mark_eV": -1.6}, "Zr 4d": {"electrons_per_atom": 2.6, "centre_eV": null, "lower_mark_eV": null, "upper_mark_eV": -1.1}, "I 5p": {"electrons_per_atom": 5.3, "centre_eV": -1.74, "lower_mark_eV": -3.4, "upper_mark_eV": -0.4}}, "shares_within_0.3_eV_of_the_valence_band_top_percent": {"I 5p": 90, "Mn 3d": 8, "Zr 4d": 1, "the rest": 1}, "shares_within_0.3_eV_of_the_conduction_band_bottom_percent": {"Zr 4d": 78, "I 5p": 15, "Mn 3d": 1, "the rest": 6}, "shares_of_the_highest_filled_state_percent": {"I 5p": 91, "Mn 3d": 7, "Zr 4d": 1, "the rest": 1}, "shares_of_the_lowest_empty_state_percent": {"Zr 4d": 81, "I 5p": 11, "the rest": 8}}, "structure": {"cell": {"a": 7.177, "c": 13.531}, "sites": [["Mn", "2a", 0, 0, 0.25], ["Zr", "2c", "1/3", "2/3", 0.25], ["I", "12i", 0.0131, 0.3375, 0.1266]], "relaxed_in": "r²SCAN+U+rVV10 (U = 1.7 eV on Mn)", "starting_structure": "a calculated one, made by putting other elements into a structure from the Materials Project or the Crystallography Open Database and relaxing it with the learned potential PET-OMat"}, "ground_state": {"method": "r²SCAN+U+rVV10", "program": "our DFT code", "energy_above_hull_meV_per_atom": 0, "magnetic_order": "antiferromagnetic"}, "notes_on_the_results": {"notes": ["Part of Zr 4d lies far down, among the s bands, which pull its lower mark down to −7.7 eV, and can pull its centre too, which comes out at −2.48 eV, so neither is given as a value."]}, "run_times": {"this_property": ["Our DFT code, r²SCAN+U+rVV10 single point with density of states (16 atoms, 48 k-points, 324-point k-mesh for the density of states, spin-polarised): 3.7 min on 16 vCPUs (Intel Xeon)."]}}